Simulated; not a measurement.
{"material": "amorphous In₈₈Zn₁₂ oxide", "family": "amorphous oxide semiconductors", "design": {"base": "In", "second": "Zn", "second_percent": 12, "third": null, "third_percent": 0, "fourth": null, "fourth_percent": 0}, "nominal_atomic_percent": {"In": 36.07, "O": 59.02, "Zn": 4.92}, "method": "One cell of this glass, which learned potentials quenched from the melt and DFT then relaxed. One cell's values scatter about the glass's. Springs kept the hot anions from pairing. So fast a quench leaves more disorder than a real glass has, and the composition may really crystallise or unmix. VASP then calculated the cells in r²SCAN+rVV10 at one k-point, without spin. A cell counts as relaxed if no force is over 0.15 eV/Å. A learned potential proposes how the ions follow a strain or a field, and directions in which it slides are pinned. That can leave one cell's modulus a fifth too high. The moduli are Voigt's averages, an upper bound. Neighbours are counted within 1.32 times the cation's usual distance to its three nearest anions, and their means are over the cations. The mean bond length averages each kind of bond's median. The formation energy is from the elements' crystals and molecules, whose runs had their own cutoff and k-meshes, with no correction. The electrons' responses are plain r²SCAN's. The spectrum is of independent electrons on a finer mesh, with the empty bands raised by HSE06's shift. Tauc's line is fitted where α is 30,000 to 200,000 per cm, and no gap is given where it ends well below the cells' lowest transitions. The index is at 633 nm, from ε∞ in a finite field, with that spectrum's dispersion.", "check_against_measurements": {"summary": "Against measurements on dense films and bulk glasses of oxides and oxynitrides, this method's mean error, and its root-mean-square error in a change, were: density 1% low and 5% (45 cases); Young's modulus 18% low and 21% (29 cases); index 1% high and 3% (34 cases); dielectric constant κ 3% low and 37% (76 cases); Tauc gap 13% low and 23% (31 cases, and 1 with no value). Over amorphous materials of all sorts, they were 1% high and 2% for 50 bond lengths, and 1% high and 13% for 53 coordination numbers. No formation energy or thermal conductivity was compared.", "properties": {"density": {"bar": "met", "least_change_taken_as_resolved": "12%"}, "Young's modulus": {"bar": "missed, with an error in a change of 21% (23% among films), against a bar of 11% and 64% for predicting no change", "least_change_taken_as_resolved": "26%"}, "refractive index": {"bar": "missed, with an error in a change of 4.1% among films, against a bar of 3.5% and 19% for predicting no change", "least_change_taken_as_resolved": "7%"}, "dielectric constant κ": {"bar": "missed, with an error in a change of 37% (45% among films), against a bar of 15% and 90% for predicting no change", "least_change_taken_as_resolved": "57%"}, "mean bond length": {"bar": "missed, with an error in a change of 2.7% among films, against a bar of 2% and 22% for predicting no change", "least_change_taken_as_resolved": "4%"}, "mean coordination number": {"bar": "missed, with an error in a change of 13% (15% among films), against a bar of 10% and 69% for predicting no change", "least_change_taken_as_resolved": "17%"}}}, "atoms_in_the_cell": {"In": 36, "O": 59, "Zn": 5}, "density_g_per_cm3": 6.925, "youngs_modulus_gpa": 104.188, "mean_coordination": 5.585, "mean_bond_length_angstrom": 2.157, "formation_energy_ev_per_atom": -1.746, "bulk_modulus_gpa": 115.113, "shear_modulus_gpa": 38.612, "failures": [], "structure_from_the_learned_potential": {"cubic_cell_side_angstrom": 10.934, "positions_angstrom": {"In": [[10.833, 2.648, 2.183], [0.124, 7.777, 9.941], [1.309, 0.587, 10.212], [6.553, 0.868, 8.029], [9.735, 1.848, 7.767], [3.023, 8.796, 10.395], [9.094, 3.178, 4.96], [1.863, 6.134, 2.051], [8.935, 9.751, 8.429], [5.091, 7.387, 2.534], [8.996, 7.913, 2.993], [10.35, 4.486, 10.437], [6.542, 9.346, 5.181], [6.393, 7.807, 7.952], [4.45, 3.929, 2.518], [9.526, 10.769, 4.566], [2.945, 2.364, 7.654], [2.625, 3.976, 10.676], [7.111, 5.637, 5.107], [3.268, 0.76, 2.387], [10.513, 7.927, 6.208], [2.276, 5.942, 7.819], [7.52, 4.541, 2.183], [9.65, 10.451, 0.922], [4.939, 6.238, 10.339], [6.318, 9.76, 0.253], [1.458, 9.04, 2.616], [7.197, 4.157, 7.987], [1.653, 3.052, 4.816], [6.693, 1.035, 2.721], [5.771, 2.537, 5.396], [4.892, 1.699, 10.709], [3.906, 5.237, 5.276], [8.172, 2.203, 10.674], [7.92, 7.021, 10.747], [1.207, 10.681, 7.081]], "O": [[10.666, 4.015, 3.818], [2.315, 10.467, 0.786], [10.411, 9.865, 2.759], [3.701, 5.413, 1.095], [9.788, 7.907, 8.142], [1.893, 7.578, 9.029], [9.042, 3.488, 9.097], [2.499, 4.073, 6.607], [7.226, 3.514, 4.125], [3.551, 2.584, 1.192], [9.053, 3.635, 1.035], [1.603, 1.887, 3.098], [4.822, 1.52, 7.003], [3.683, 5.008, 9.225], [3.096, 7.613, 3.217], [7.398, 8.717, 9.65], [8.623, 4.898, 6.481], [5.341, 10.846, 9.52], [8.359, 5.977, 3.432], [6.507, 6.036, 0.984], [8.388, 8.669, 1.131], [6.57, 7.394, 5.995], [7.092, 9.853, 7.25], [5.165, 0.245, 1.331], [7.669, 2.266, 6.789], [2.753, 10.202, 3.739], [6.393, 2.634, 9.52], [7.443, 0.182, 4.487], [2.52, 10.273, 8.768], [2.223, 5.007, 3.81], [4.489, 9.589, 6.054], [6.574, 8.612, 3.223], [5.761, 4.495, 6.413], [4.817, 8.194, 0.573], [0.2, 7.222, 3.147], [7.773, 0.471, 0.922], [4.575, 8.007, 8.916], [4.962, 1.066, 3.924], [6.245, 2.925, 1.64], [0.966, 4.342, 0.944], [9.052, 8.7, 4.956], [0.716, 4.772, 8.849], [10.001, 10.825, 6.704], [10.609, 1.412, 0.445], [10.575, 9.836, 10.064], [3.006, 2.118, 9.694], [0.756, 1.4, 8.399], [8.483, 0.735, 9.099], [0.481, 6.097, 6.253], [10.696, 2.945, 6.281], [6.788, 5.994, 9.106], [5.367, 5.596, 3.624], [4.013, 3.313, 4.459], [3.412, 6.867, 6.326], [1.536, 7.841, 0.775], [9.459, 1.622, 3.511], [9.835, 6.421, 10.876], [2.251, 1.231, 6.002], [1.258, 9.063, 5.83]], "Zn": [[3.749, 0.246, 5.213], [0.398, 5.721, 4.363], [10.475, 4.709, 7.243], [3.036, 8.39, 5.168], [4.249, 9.797, 7.98]]}}, "structure_relaxed_by_dft": {"cubic_cell_side_angstrom": 10.902, "positions_angstrom": {"In": [[10.8, 2.657, 2.17], [0.118, 7.782, 9.931], [1.317, 0.6, 10.18], [6.523, 0.876, 7.998], [9.706, 1.832, 7.736], [3.004, 8.776, 10.41], [9.063, 3.181, 4.939], [1.835, 6.118, 2.041], [8.905, 9.724, 8.406], [5.078, 7.368, 2.519], [8.97, 7.887, 2.994], [10.324, 4.458, 10.412], [6.53, 9.328, 5.156], [6.355, 7.794, 7.919], [4.384, 3.925, 2.494], [9.495, 10.758, 4.549], [2.925, 2.373, 7.636], [2.566, 3.978, 10.591], [7.092, 5.624, 5.083], [3.265, 0.762, 2.389], [10.469, 7.885, 6.171], [2.299, 5.91, 7.8], [7.462, 4.534, 2.16], [9.64, 10.44, 0.929], [4.911, 6.213, 10.285], [6.279, 9.755, 0.238], [1.451, 9.019, 2.664], [7.184, 4.158, 7.954], [1.648, 3.025, 4.801], [6.697, 1.068, 2.711], [5.75, 2.527, 5.37], [4.874, 1.736, 10.688], [3.9, 5.222, 5.248], [8.147, 2.204, 10.632], [7.895, 7.004, 10.71], [1.199, 10.646, 7.055]], "O": [[10.639, 4.007, 3.811], [2.304, 10.453, 0.801], [10.397, 9.873, 2.775], [3.654, 5.41, 1.051], [9.775, 7.88, 8.124], [1.92, 7.44, 9.122], [9.035, 3.5, 9.034], [2.491, 4.071, 6.573], [7.195, 3.476, 4.073], [3.485, 2.586, 1.184], [9.003, 3.636, 1.025], [1.569, 1.84, 3.098], [4.793, 1.523, 6.98], [3.732, 4.93, 9.155], [3.095, 7.566, 3.222], [7.37, 8.706, 9.625], [8.62, 4.891, 6.446], [5.303, 10.837, 9.487], [8.33, 5.951, 3.41], [6.466, 6.027, 0.969], [8.445, 8.628, 1.115], [6.541, 7.374, 5.964], [7.078, 9.834, 7.223], [5.147, 0.267, 1.328], [7.648, 2.262, 6.747], [2.783, 10.158, 3.747], [6.377, 2.648, 9.479], [7.423, 0.19, 4.473], [2.473, 10.196, 8.756], [2.231, 4.976, 3.775], [4.494, 9.565, 6.061], [6.579, 8.585, 3.195], [5.751, 4.482, 6.376], [4.798, 8.191, 0.581], [0.191, 7.214, 3.215], [7.753, 0.473, 0.913], [4.552, 7.974, 8.906], [4.965, 1.055, 3.908], [6.191, 2.923, 1.581], [0.948, 4.327, 0.971], [8.998, 8.682, 4.952], [0.827, 4.628, 8.889], [9.97, 10.793, 6.676], [10.575, 1.448, 0.414], [10.55, 9.838, 10.018], [2.993, 2.096, 9.665], [0.756, 1.405, 8.367], [8.446, 0.742, 9.071], [0.501, 6.068, 6.303], [10.676, 2.916, 6.249], [6.78, 5.98, 9.062], [5.358, 5.562, 3.589], [3.986, 3.284, 4.438], [3.435, 6.85, 6.322], [1.48, 7.848, 0.823], [9.393, 1.633, 3.459], [9.805, 6.383, 10.805], [2.24, 1.225, 5.987], [1.255, 9.016, 5.817]], "Zn": [[3.756, 0.258, 5.223], [0.427, 5.69, 4.399], [10.482, 4.649, 7.257], [3.055, 8.373, 5.161], [4.228, 9.784, 7.984]]}}, "run_times": ["melt and quench on the learned potential PET-MAD-S 1.6, 4 runs (100 atoms): 2,881 to 4,192 s each on 16 vCPUs (AMD EPYC, Intel Xeon).", "r²SCAN+rVV10 relaxation in VASP, 6 runs (100 atoms): 747 to 2,063 s each on 16 vCPUs (AMD EPYC).", "r²SCAN response to a field in VASP, 4 runs (100 atoms): 2,029 to 3,597 s each on 16 vCPUs (AMD EPYC, Intel Xeon).", "r²SCAN+rVV10 force constants in VASP, 4 runs (100 atoms): 1,388 to 2,187 s each on 16 vCPUs (AMD EPYC, Intel Xeon).", "r²SCAN+rVV10 elastic constants in VASP, 6 runs (100 atoms): 2,303 to 2,592 s each on 16 vCPUs (AMD EPYC, Intel Xeon).", "HSE06 levels in VASP, 4 runs (100 atoms): 262 to 438 s each on 16 vCPUs (AMD EPYC, Intel Xeon).", "r²SCAN optical spectrum in VASP, 4 runs (100 atoms): 1,428 to 2,458 s each on 16 vCPUs (AMD EPYC, Intel Xeon).", "melt and quench on the learned potential PET-MAD-S 1.6 (with VASP's single points, to correct its pressure), 2 runs (100 atoms): 7,014 to 7,549 s each on 16 vCPUs (AMD EPYC)."]}